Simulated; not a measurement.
{"formula": "YCr4Fe8", "space_group": "I4/mmm", "property": "plasma frequency and Fermi velocity", "method": {"name": "r²SCAN", "program": "The DFT code and BoltzTraP2 26.3.1", "known_error": "In our tests on 28 metals, its plasma frequencies missed the measured ones by 13% in the median and were mostly too high, most of all in the magnets Fe and FeSn, at 1.7 and 2.6 times the measured."}, "notes": ["BoltzTraP2 interpolated the bands from 2376 irreducible k-points. The sums over the Fermi surface are at 300 K, without spin–orbit coupling. The plasma frequency is Drude's, unscreened. All electrons are taken to have one mean free path λ, which isn't calculated. Correlations that make electrons heavier are left out.", "These are the figures of the magnetic order that is given, and can change much with that order.", "The remaining notes are on the crystal's structure and ground state.", "r²SCAN puts the magnetic metals Cr, Fe and Co too low in energy beside many of their compounds, so one that has been made can seem unstable, most of all where that element is among its competing phases.", "r²SCAN can give a metal moments that are too large, or that the real one lacks, and can choose the wrong order."], "structure": {"cell": {"a": 8.457, "c": 4.706}, "sites": [["Y", "2a", 0, 0, 0], ["Cr", "8i", 0.3745, 0, 0], ["Fe", "8f", 0.25, 0.25, 0.25], ["Fe", "8j", 0.2751, 0.5, 0]], "relaxed_in": "r²SCAN", "starting_structure": "a calculated one from the Materials Project"}, "values": {"plasma_frequency_eV": 2.41, "rms_fermi_velocity_1e5_m_per_s": 1.95, "resistivity_times_mean_free_path_1e-16_ohm_m2": 18.4, "lowest_plasma_frequency_eV": 2.27, "highest_plasma_frequency_eV": 2.65, "resistivity_times_mean_free_path_along_best_axis_1e-16_ohm_m2": 16.2, "resistivity_times_mean_free_path_along_worst_axis_1e-16_ohm_m2": 19.7, "spin_polarisation_of_current_percent": 30}, "ground_state": {"method": "r²SCAN", "program": "dft", "energy_above_hull_meV_per_atom": 197, "magnetic_order": "ferrimagnetic"}, "notes_on_the_results": {"notes": ["The plasma frequency is 2.27 eV in the ab plane and 2.65 along c, with a root mean square of 2.41.", "The resistivity times λ is 19.7 × 10⁻¹⁶ Ω m² in the ab plane and 16.2 along c, with a harmonic mean of 18.4.", "The mean plasma frequency is 1.94 eV for the majority spin and 1.43 eV for the minority spin, which add in squares. In these sums the two spins have 0.45 and 0.31 states per eV and atom, with root-mean-square velocities of 2.04 and 1.81 × 10⁵ m/s. With one relaxation time, the current's spin polarisation is 30%, in favour of the majority spin.", "The remaining notes are on the crystal's structure and ground state.", "The search of magnetic orders also led to another form, with space group Fmm2 and 13.50 Å³ per atom, which is 39 meV per atom lower, and which the energy above the hull doesn't count."]}, "run_times": {"this_property": ["r²SCAN single point with band energies, 17 runs (13 atoms, 648 k-points, spin-polarised): from 16 s (bands at 60 k-points) to 62 s (bands at 320 k-points) on 16 vCPUs (AMD EPYC), summing to 12 min.", "BoltzTraP2, band interpolation and Boltzmann transport, 5 runs (13 atoms): from 7 s (21 bands, 60 irreducible k-points) to 48 s (22 bands, 2,376 irreducible k-points) on 4 vCPUs (AMD EPYC), summing to 84 s.", "Together these used 3.2 vCPU-hours."]}}